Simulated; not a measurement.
{"formula": "MnPd4Al5", "space_group": "P4/mmm", "property": "Bader charges", "method": {"name": "r²SCAN, with Bader's analysis of the density", "program": "our DFT code", "known_error": "In our tests on over 100 crystals, our DFT code's and VASP's mean charges of an element differed by 0.01 e in the median, and by about 0.3 e at most, in perchlorates, where our DFT code's match a calculation with all the electrons."}, "notes": ["Sites are numbered by element in the order of the structure's list, and are given only where an element's atoms differ by 0.05 e or more.", "A Bader charge is not an oxidation state: in a salt it's usually smaller, and in an alloy it also counts how the atoms share the space.", "Our own script averages the atoms' charges, and gives any maximum of the density on a bond between two like atoms of a non-metal or metalloid to those atoms.", "Electrons between the atoms, as in an electride, count as an atom's unless the density has a maximum there.", "The remaining notes are on the crystal's structure and ground state.", "r²SCAN can give a metal moments that are too large, or that the real one lacks, and can choose the wrong order."], "caution": "The crystal's structure or ground state is in some doubt; see the notes after the results.", "values": {"mean_charges_e": {"Mn": -0.46, "Pd": -1.82, "Al": 1.55}, "charges_of_unlike_sites_e": {"Al1": 1.82, "Al2": 1.13, "Al3": 1.84}, "mean_basin_volumes_Å3": {"Mn": 16.2, "Pd": 21.7, "Al": 7.8}}, "structure": {"cell": {"a": 3.005, "c": 15.719}, "sites": [["Mn", "1a", 0, 0, 0], ["Pd", "2g", 0, 0, 0.2024], ["Pd", "2g", 0, 0, 0.4001], ["Al", "1d", 0.5, 0.5, 0.5], ["Al", "2h", 0.5, 0.5, 0.1023], ["Al", "2h", 0.5, 0.5, 0.3017]], "relaxed_in": "r²SCAN", "starting_structure": "a calculated one from the Alexandria database"}, "ground_state": {"method": "r²SCAN", "program": "our DFT code", "energy_above_hull_meV_per_atom": 40, "magnetic_order": "antiferromagnetic", "kind_of_order_is_decided_in_this_method": false}, "notes_on_the_results": {"notes": ["The remaining notes are on the crystal's structure and ground state.", "The magnetic order is undecided, since the lowest states are too close to rank with confidence."]}, "run_times": {"this_property": ["Our DFT code, r²SCAN single point with Bader charges (20 atoms, 338 k-points, spin-polarised): 43 s on 16 vCPUs (AMD EPYC)."]}}